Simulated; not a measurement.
{"formula": "KAg2NpCl8", "space_group": "P-1", "property": "Bader charges", "method": {"name": "r²SCAN+U (U = 1 eV on Np), with Bader's analysis of the density", "program": "our DFT code", "known_error": "In our tests on over 100 crystals, our DFT code's and VASP's mean charges of an element differed by 0.01 e in the median, and by about 0.3 e at most, in perchlorates, where our DFT code's match a calculation with all the electrons."}, "notes": ["Sites are numbered by element in the order of the structure's list, and are given only where an element's atoms differ by 0.05 e or more.", "A Bader charge is not an oxidation state: in a salt it's usually smaller, and in an alloy it also counts how the atoms share the space.", "Our own script averages the atoms' charges, and gives any maximum of the density on a bond between two like atoms of a non-metal or metalloid to those atoms.", "The values leave out spin–orbit coupling.", "The remaining notes are on the crystal's structure and ground state.", "The ground state's moments on neptunium are the spins alone, without the orbital moments that spin–orbit coupling brings. The real moments on neptunium, and their order, may be quite different, or they may vanish.", "r²SCAN+U can choose the wrong magnetic order, or give one to a crystal that really has none."], "caution": "The crystal's structure or ground state is in some doubt; see the notes after the results.", "structure": {"cell": {"a": 6.481, "b": 6.773, "c": 10.567, "alpha": 127.98, "beta": 85.93, "gamma": 102.43}, "sites": [["K", "1a", 0, 0, 0], ["Ag", "2i", 0.4452, 0.2913, 0.802], ["Np", "1b", 0, 0, 0.5], ["Cl", "2i", 0.1019, 0.615, 0.2243], ["Cl", "2i", 0.1266, 0.8539, 0.6549], ["Cl", "2i", 0.3832, 0.2791, 0.5596], ["Cl", "2i", 0.5082, 0.2218, -0.0022]], "relaxed_in": "r²SCAN+U (U = 1 eV on Np)", "starting_structure": "a calculated one from the Alexandria database"}, "values": {"mean_charges_e": {"K": 0.9, "Ag": 0.72, "Np": 2.36, "Cl": -0.59}, "charges_of_unlike_sites_e": {"Cl1": -0.66, "Cl2": -0.62, "Cl3": -0.58, "Cl4": -0.49}, "mean_basin_volumes_Å3": {"K": 23.0, "Ag": 19.8, "Np": 18.2, "Cl": 32.2}}, "ground_state": {"method": "r²SCAN+U", "program": "our DFT code", "energy_above_hull_meV_per_atom": 38, "magnetic_order": "antiferromagnetic"}, "notes_on_the_results": {"notes": ["The basins leave out 5% of the cell, where the density is under 0.001 electrons per bohr³.", "The remaining notes are on the crystal's structure and ground state.", "The crystal's relaxation moved far from the starting structure."]}, "run_times": {"this_property": ["Our DFT code, r²SCAN+U single point with Bader charges (24 atoms, 144 k-points, spin-polarised): 3.7 min on 16 vCPUs (Intel Xeon)."]}}